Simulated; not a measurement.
{"formula": "C14H9LaN2O10", "space_group": "P-1", "property": "relaxed structure and formation energy", "method": {"name": "r²SCAN+rVV10", "program": "dft", "known_error": "On molecular and organic crystals with hydrogen in our tests, none with a Hubbard U, it put 14 formation energies 0.1 eV per atom below their measured enthalpies, and made volumes 5% too small, on average. Its competing phases and elements may have used any of our builds. Put on one zero, their energies agreed within 0.13 meV per atom in nine of ten, but about one magnetic run in fifty ended in another state."}, "notes": ["The hull is built from a list of measured and predicted phases of these elements, in the same method. Most of those were relaxed by a learned potential and then loosely by DFT, which in a few left the potential's cell as it was.", "The formation energy leaves out zero-point energy, which matters with so much hydrogen.", "An organic compound can lie far above the hull and still keep, since its bonds change only over high barriers.", "The groups are judged by their atoms' distances, and leave out bonds to metals.", "A label such as N1 counts that element's sites, in the structure's order.", "Our list of phases has no other structure of this formula, so none was compared.", "The gap in r²SCAN+rVV10 is typically 20 to 30% too narrow, by our tests."], "structure": {"cell": {"a": 6.971, "b": 9.957, "c": 11, "alpha": 71.28, "beta": 76.82, "gamma": 78.05}, "sites": [["N", "2i", 0.0573, 0.3073, 0.2428], ["N", "2i", 0.2684, 0.2601, 0.0254], ["H", "2i", 0.1341, 0.6515, 0.1008], ["H", "2i", 0.1894, 0.8982, 0.9295], ["H", "2i", 0.1791, 0.5466, 0.5198], ["H", "2i", 0.2691, 0.8334, 0.8122], ["H", "2i", 0.2695, 0.0321, 0.4818], ["H", "2i", 0.2945, 0.6132, 0.9305], ["H", "2i", 0.3359, 0.3678, 0.4753], ["H", "2i", 0.3982, 0.1493, 0.3794], ["H", "2i", 0.4729, 0.6984, 0.28], ["La", "2i", 0.152, 0.0276, 0.2324], ["C", "2i", 0.0289, 0.427, 0.7072], ["C", "2i", 0.0495, 0.6776, 0.6444], ["C", "2i", 0.0847, 0.5575, 0.1749], ["C", "2i", 0.0854, 0.2809, 0.6821], ["C", "2i", 0.0931, 0.5485, 0.6142], ["C", "2i", 0.127, 0.422, 0.1539], ["C", "2i", 0.1274, 0.8101, 0.5506], ["C", "2i", 0.2448, 0.3948, 0.032], ["C", "2i", 0.3206, 0.5035, 0.9269], ["C", "2i", 0.3646, 0.2305, 0.9153], ["C", "2i", 0.3664, 0.0806, 0.9113], ["C", "2i", 0.4254, 0.471, 0.8139], ["C", "2i", 0.4503, 0.3312, 0.8072], ["C", "2i", 0.499, 0.4094, 0.2979], ["O", "2i", -0.0017, 0.8196, 0.2348], ["O", "2i", 0.1201, 0.9115, 0.5987], ["O", "2i", 0.1529, 0.845, 0.8781], ["O", "2i", 0.1927, 0.8108, 0.4352], ["O", "2i", 0.2117, 0.2689, 0.5833], ["O", "2i", 0.25, 0.0057, 1.0013], ["O", "2i", 0.3232, 0.0728, 0.39], ["O", "2i", 0.4042, 0.4472, 0.401], ["O", "2i", 0.4715, 0.7129, 0.7116], ["O", "2i", 0.4797, 0.0392, 0.8208]], "relaxed_in": "r²SCAN+rVV10", "before_relaxation": {"source": "a measured one from the Crystallography Open Database", "space_group": "P-1", "cell": {"a": 7.247, "b": 9.956, "c": 11.092, "alpha": 71.43, "beta": 75.01, "gamma": 78.67}, "sites": [["N", "2i", 0.0523, 0.3074, 0.2433], ["N", "2i", 0.267, 0.2615, 0.0247], ["H", "2i", 0.1294, 0.6383, 0.1106], ["H", "2i", 0.17, 0.902, 0.912], ["H", "2i", 0.1747, 0.5429, 0.5312], ["H", "2i", 0.244, 0.834, 0.822], ["H", "2i", 0.262, 0.055, 0.4589], ["H", "2i", 0.2956, 0.6012, 0.9309], ["H", "2i", 0.353, 0.372, 0.455], ["H", "2i", 0.386, 0.138, 0.375], ["H", "2i", 0.4756, 0.6903, 0.27], ["La", "2i", 0.1496, 0.0293, 0.2307], ["C", "2i", 0.0331, 0.4271, 0.7068], ["C", "2i", 0.0552, 0.6772, 0.6434], ["C", "2i", 0.0804, 0.5576, 0.1757], ["C", "2i", 0.0849, 0.28, 0.6828], ["C", "2i", 0.0997, 0.5485, 0.6138], ["C", "2i", 0.1227, 0.4234, 0.153], ["C", "2i", 0.1267, 0.8125, 0.5471], ["C", "2i", 0.2419, 0.3966, 0.0309], ["C", "2i", 0.3172, 0.5059, 0.9255], ["C", "2i", 0.3664, 0.2326, 0.9147], ["C", "2i", 0.374, 0.0812, 0.912], ["C", "2i", 0.4244, 0.4737, 0.8122], ["C", "2i", 0.451, 0.3348, 0.8058], ["C", "2i", 0.4987, 0.4047, 0.3001], ["O", "2i", 0.0034, 0.8184, 0.2349], ["O", "2i", 0.1169, 0.9147, 0.5954], ["O", "2i", 0.1441, 0.8536, 0.8717], ["O", "2i", 0.1872, 0.8145, 0.4317], ["O", "2i", 0.2101, 0.2647, 0.5839], ["O", "2i", 0.2549, 0.0064, 0.9997], ["O", "2i", 0.3067, 0.0856, 0.3813], ["O", "2i", 0.3898, 0.4428, 0.3976], ["O", "2i", 0.4566, 0.7175, 0.7077], ["O", "2i", 0.4938, 0.0393, 0.8242]]}}, "values": {"formation_energy_eV_per_atom": -0.809, "energy_above_hull_meV_per_atom": 161, "cohesive_energy_eV_per_atom": 5.57, "band_gap_eV": 2.68, "gap_is_direct": false, "least_direct_gap_eV": 2.78, "density_g_per_cm3": 2.4, "volume_Å3_per_atom": 9.68, "magnetic_order": "none", "covalent_groups_of_non_metals_per_formula_unit": {"C14H5N2O8": 1, "H2O": 2}, "dimensions_of_bonding": 2, "is_polar": false, "nearest_neighbours_Å": {"H–O": 0.97, "H–C": 1.08, "C–O": 1.23, "N–C": 1.33, "C–C": 1.39, "La–O": 2.46}, "neighbours": {"N1 and N2": "2 C at 1.33 to 1.34 Å (119° apart) and 1 La at 2.76 to 2.78 Å", "H1, H3, H6 and H9": "1 C at 1.08 Å", "H2, H7 and H8": "1 O at 0.97 to 1.04 Å, facing 1 O at 1.50 to 1.71 Å (O–H···O 153 to 173°)", "H4": "1 O at 0.97 Å, facing 1 O at 2.02 Å (O–H···O 152°)", "H5": "1 O at 0.98 Å, facing 1 O at 1.76 Å (O–H···O 148°)", "La": "7 O at 2.46 to 2.58 Å and 2 N at 2.76 and 2.78 Å", "C1 and C12": "3 C at 1.39 to 1.52 Å", "C2, C6, C8 and C10": "1 N at 1.33 to 1.34 Å and 2 C at 1.39 to 1.51 Å", "C3, C5, C9 and C13": "1 H at 1.08 Å and 2 C at 1.39 to 1.40 Å (C–C–C 117 to 119°)", "C4, C7, C11 and C14": "2 O at 1.23 to 1.30 Å (125 to 126° apart) and 1 C at 1.49 to 1.52 Å", "O1, O2, O4, O6 and O10": "1 C at 1.25 to 1.27 Å and 1 La at 2.46 to 2.58 Å", "O3 and O7": "2 H at 0.97 to 0.99 Å (106 to 111° apart) and 1 La at 2.51 to 2.58 Å", "O5 and O9": "1 C at 1.23 to 1.25 Å", "O8": "1 H at 1.04 Å and 1 C at 1.30 Å"}, "lowest_mixture_of_other_formulas": [{"formula": "NH4HCO3", "space_group": "Pccn", "share_of_atoms": 0.486, "formation_energy_eV_per_atom": -0.965, "structure_is_from": "the Materials Project"}, {"formula": "C", "share_of_atoms": 0.292}, {"formula": "La2(CO3)3", "space_group": "I2_13", "share_of_atoms": 0.194, "formation_energy_eV_per_atom": -2.474, "structure_is_from": "our own calculations"}, {"formula": "C3H3O3N3", "space_group": "C2/c", "share_of_atoms": 0.028, "formation_energy_eV_per_atom": -0.711, "structure_is_from": "the Materials Project"}], "energy_above_that_mixture_meV_per_atom": 161}, "measured": ["Measured at 153 K: a = 7.247 Å, b = 9.956 Å, c = 11.092 Å, α = 71.43°, β = 75.01° and γ = 78.67° (Kelly et al., CrystEngComm, 2008; COD 7201993). The relaxed volume is 4.2% smaller. In the measured cell, the relaxed fractional coordinates put every atom but H within 0.18 Å of its measured place, and every H within 0.30 Å. A measured place of H is often rough, above all where it was found with X-rays, which hardly see H and put it too near the atom that it is bonded to."], "notes_on_the_results": {"notes": ["DFT reaches this structure both by itself and after a learned potential has taken the relaxation's first steps. No distortion of lower symmetry was looked for, except any that an order of spins or orbitals brings, so the crystal may be unstable against one.", "The strongest bonds, judged by their lengths, form layers, and the shortest contact between those is H–O at 1.68 Å. Between atoms other than H it is O–O at 2.67 Å.", "The formation energy is relative to N₂ molecules, H₂ molecules, double hcp La, graphite and O₂ molecules.", "No moments survive from a start with parallel spins.", "The band gap is indirect, from the zone-boundary point k = (0.5, 0.5, 0.5) to the zone-boundary point k = (0, 0.5, 0). The least direct gap lies at a point near k = (0.24, 0.4, 0.43). Here k is in the reciprocal axes of the conventional cell."]}, "run_times": {"relaxation_and_ground_state": ["The learned potential PET-MAD, first guess at the structure, which DFT may not use (72 atoms): 48 s on 4 vCPUs (AMD EPYC).", "r²SCAN+rVV10 single point, 2 runs (72 atoms, spin-polarised): 14 s (12 k-points) and 15 s (18 k-points) on 16 vCPUs (AMD EPYC).", "r²SCAN+rVV10 relaxation, 5 runs (72 atoms): from 15 s (18 k-points, 2 steps) to 41 s (12 k-points, 13 steps) on 16 vCPUs (AMD EPYC), summing to 2.2 min.", "r²SCAN+rVV10 single point with band energies, 4 runs (72 atoms, 18 k-points): from 17 s (bands at 15 k-points) to 38 s (bands at 82 k-points) on 16 vCPUs (AMD EPYC), summing to 1.8 min.", "Together these used 74 vCPU-minutes."]}}